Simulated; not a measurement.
{"formula": "Hf2S", "space_group": "P6_3/mmc", "property": "lattice thermal conductivity", "of": {"temperature_K": 300}, "method": {"name": "the phonons' Boltzmann equation with three-phonon, four-phonon and isotope scattering but none by electrons, and wave-like tunnelling between branches, on forces from r²SCAN", "program": "The DFT code, phono3py 4.13 and FourPhonon 1.3, with our own scripts for the force constants", "known_error": "In our test on six metals, against the lattice's part in published calculations that have the electrons' scattering, three came within 15% and three were about 2 to 4 times too high, and four carbides and nitrides that we checked for their high values were 4 to 9 times too high."}, "notes": ["The conductivity is a mean over directions, for the perfect lattice as it is at 0 K, whether or not that survives to this temperature.", "The force constants were fitted to the forces in 92 randomly displaced supercells, without the long-range forces of Born charges, which need a gap.", "In r²SCAN the crystal has no gap, or one of under 0.1 eV. Heat that electrons carry, which is most of a good metal's, is left out, and so is their scattering of phonons. In our test, InAs, InSb and black phosphorus, whose calculated gaps are under 0.1 eV, came within 13% of their measured conductivities. Cu, TiC and θ-TaN came within 15% of the lattice's part in published calculations that have that scattering, but W was 4 times as high. Al was about 2 to 3.5 times as high as published even without it.", "The strongest bonds set the cubic forces' share, which says little of a loosely held atom.", "The carriers' medians are weighted by the heat that each mode carries, and that of the free path needn't be the product of the other two. These medians follow whichever modes still carry the heat, so more scattering can raise them.", "Branches are counted from the lowest at each wavevector.", "The phonons' mesh has 2,205 wavevectors, and a listed mode's share of the heat is that of all its equivalent wavevectors together. The modes nearest Γ also stand for the longer waves that the mesh misses, so their shares, and those of the lowest frequencies, depend on the mesh.", "The grains' walls are taken to scatter every phonon.", "The heat capacity and the diffusivity too are the vibrations' alone.", "The supercells' electrons are smeared by 0.2 eV, which weakens any anomaly that comes from the Fermi surface.", "Wavevectors q are in the reciprocal axes of the conventional cell.", "The values leave out spin–orbit coupling."], "caution": "Some of these results are doubtful; see the notes after them.", "values": {"conductivity_W_per_m_K": 41, "conductivity_by_axis_W_per_m_K": {"a": 45, "b": 45, "c": 31}, "isotopically_pure_conductivity_W_per_m_K": 45, "conductivity_in_100_nm_grains_W_per_m_K": 19, "lattice_thermal_diffusivity_mm2_per_s": 20, "isochoric_heat_capacity_MJ_per_m3_K": 1.99, "heat_carriers": {"median_free_path_nm": 100, "median_speed_km_per_s": 1.8, "median_lifetime_ps": 50, "percent_of_heat_capacity_that_carries_half_the_heat": 9.0}, "frequency_below_which_heat_is_carried_cm-1": {"50%": 92, "90%": 134}, "percent_of_heat_by_frequency_cm-1": {"0 to 20": 1, "20 to 40": 8, "40 to 60": 8, "60 to 80": 16, "80 to 100": 30, "100 to 120": 17, "120 to 140": 13, "140 to 160": 5, "over 160": 2}, "percent_of_heat_by_branch": {"1": 15, "2": 11, "3": 16, "4": 10, "5": 13, "6": 9, "7 to 18": 25}, "modes_that_carry_the_most_heat": [{"branch": 3, "at": "q = (1/21, 0, 0)", "equivalent_wavevectors": 6, "frequency_cm-1": 23, "speed_km_per_s": 4.1, "lifetime_ps": 260, "percent_of_heat": 1.8}, {"branch": 1, "at": "q = (1/21, 0, 1/5)", "equivalent_wavevectors": 12, "frequency_cm-1": 20, "speed_km_per_s": 2.6, "lifetime_ps": 270, "percent_of_heat": 1.3}, {"branch": 3, "at": "q = (0, 0, 1/5)", "equivalent_wavevectors": 2, "frequency_cm-1": 29, "speed_km_per_s": 5.0, "lifetime_ps": 230, "percent_of_heat": 1.0}, {"branch": 5, "at": "q = (2/21, 1/21, 2/5)", "equivalent_wavevectors": 24, "frequency_cm-1": 82, "speed_km_per_s": 3.7, "lifetime_ps": 55, "percent_of_heat": 0.8}, {"branch": 1, "at": "q = (1/21, 0, 0)", "equivalent_wavevectors": 6, "frequency_cm-1": 13, "speed_km_per_s": 2.3, "lifetime_ps": 370, "percent_of_heat": 0.8}, {"branch": 5, "at": "q = (1/21, 0, 2/5)", "equivalent_wavevectors": 12, "frequency_cm-1": 62, "speed_km_per_s": 4.6, "lifetime_ps": 58, "percent_of_heat": 0.7}, {"branch": 6, "at": "q = (1/21, 0, 2/5)", "equivalent_wavevectors": 12, "frequency_cm-1": 86, "speed_km_per_s": 4.1, "lifetime_ps": 68, "percent_of_heat": 0.6}, {"branch": 3, "at": "q = (2/21, 1/21, 1/5)", "equivalent_wavevectors": 24, "frequency_cm-1": 65, "speed_km_per_s": 3.4, "lifetime_ps": 46, "percent_of_heat": 0.6}], "heat_capacity_weighted_anharmonic_linewidth_percent_of_frequency": 0.21, "cubic_forces_at_classical_thermal_displacements_percent_of_harmonic": 15, "four_phonon_percent_of_heat_carrying_phonons_scattering": 10, "tunnelling_percent_of_conductivity": 0}, "structure": {"cell": {"a": 3.381, "c": 11.739}, "sites": [["Hf", "4f", "1/3", "2/3", 0.1005], ["S", "2b", 0, 0, 0.25]], "relaxed_in": "r²SCAN", "starting_structure": "a calculated one from the Materials Project"}, "ground_state": {"method": "r²SCAN", "program": "dft", "energy_above_hull_meV_per_atom": 0, "magnetic_order": "none"}, "notes_on_the_results": {"notes": ["Its phonons live so long that scattering by electrons, which is left out, may well dominate. So the conductivity may be several times too high, and fall too fast with temperature.", "The conductivity would be 17% higher without four-phonon scattering, and 17% lower in the relaxation-time approximation.", "Our own correction for the longest sound waves, which phono3py's mesh samples poorly, gives 3% of the conductivity.", "A separate calculation of its harmonic spectrum, by frozen waves, found no imaginary mode at its own wavevectors."]}, "run_times": {"this_property": ["Drawing of randomly displaced supercells: 1 s on 4 vCPUs (Intel Xeon).", "r²SCAN single point, 92 runs: from 11 s (18 atoms, 50 k-points) to 2.2 min (30 atoms, 72 k-points) on 16 vCPUs, summing to 61 min.", "r²SCAN single point, 4 runs (18 atoms, 48 k-points): 48 to 56 s each on 4 vCPUs (AMD EPYC), summing to 3.4 min.", "phono3py and FourPhonon, phonon Boltzmann transport with three-phonon scattering and randomly sampled four-phonon processes, after a fit of force constants to given forces (6 atoms, 2,205 three-phonon q-points): 3.7 min on 16 vCPUs (Intel Xeon).", "Together these used 17 vCPU-hours."]}}